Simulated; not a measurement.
{"formula": "Na4Al3Si3O12I", "space_group": "P-43n", "property": "lattice thermal conductivity", "of": {"temperature_K": 300}, "method": {"name": "the phonons' Boltzmann equation with three-phonon, four-phonon and isotope scattering, and wave-like tunnelling between branches, on forces from r²SCAN", "program": "The DFT code, phono3py 4.13 and FourPhonon 1.3, with our own scripts for the force constants", "known_error": "Our test against measurement left out runs that failed such a check."}, "notes": ["Wavevectors q are in the reciprocal axes of the conventional cell.", "The values leave out spin–orbit coupling.", "The remaining notes are on the crystal's structure and ground state.", "The gap in r²SCAN is typically 20 to 30% too narrow, by our tests.", "With spin–orbit coupling a gap in r²SCAN is usually too narrow, so it needn't be nearer the real one than the gap without."], "caution": "Some of these results are doubtful; see the notes after them.", "values": {"conductivity_W_per_m_K": null}, "structure": {"cell": {"a": 9.005}, "sites": [["Na", "8e", 0.199, 0.199, 0.199], ["Al", "6c", 0.25, 0.5, 0], ["Si", "6d", 0.25, 0, 0.5], ["O", "24i", 0.0522, 0.3584, 0.6514], ["I", "2a", 0, 0, 0]], "relaxed_in": "r²SCAN", "starting_structure": "a measured one from the Crystallography Open Database"}, "ground_state": {"method": "r²SCAN", "program": "dft", "energy_above_hull_meV_per_atom": 0, "magnetic_order": "none"}, "notes_on_the_results": {"notes": ["The conductivity isn't settled, since the mesh of phonons is too coarse for it.", "The solution itself came to 2.47 W/(m K), as a mean over directions. That and the figures below may be far off, and count as no values. The force constants were fitted to the forces in 32 randomly displaced supercells, with Born charges found by perturbation theory with r²SCAN.", "The heat capacity is 1.80 MJ/(m³ K). In displacements as large as classical thermal motion's, the cubic forces are 14% of the harmonic ones. The strongest bonds set that figure, which says little of a loosely held atom. Over all the modes, most of which carry little heat, the phonons' widths are on average 2.8% of their frequencies. Four-phonon collisions make 13% of the scattering of those that carry the heat.", "Half of the heat is carried by phonons below 41 cm⁻¹, and nine tenths below 313, in a spectrum that reaches 1094 and whose widest gap runs from 762 to 966. Half is carried by free paths of over 30 nm, in modes that hold 0.49% of the heat capacity. Half is carried by phonons that are faster than 2.4 km/s, and half by those that live longer than 12 ps. These medians follow whichever modes still carry the heat, so more scattering can raise them.", "By frequency, in steps of 50 cm⁻¹ from zero, the shares of the heat are 55, 18, 8, 4, 2, 2, 2, 2, 1 and 1%, with 5% above 500. By branch, counted from the lowest at each wavevector, the first 6 carry 30, 20, 1, 0, 0 and 5%, and the other 132 together 45%.", "These are the 8 modes with the largest shares of the heat on this mesh of 125 wavevectors, each with its number of equivalent wavevectors, its frequency, speed and lifetime, and their joint share: branch 1 at q = (1/5, 0, 0), ×6, 26 cm⁻¹, 3.1 km/s, 52 ps, 13.5%; branch 2 at q = (1/5, 0, 0), ×6, 26 cm⁻¹, 3.1 km/s, 52 ps, 13.5%; branch 1 at q = (1/5, 1/5, 0), ×12, 30 cm⁻¹, 2.4 km/s, 48 ps, 13.2%; branch 6 at q = (1/5, 0, 0), ×6, 41 cm⁻¹, 3.7 km/s, 12 ps, 4.5%; branch 9 at q = (1/5, 1/5, 0), ×12, 73 cm⁻¹, 4.8 km/s, 3.3 ps, 3.5%; branch 2 at q = (1/5, 1/5, 0), ×12, 33 cm⁻¹, 1.7 km/s, 24 ps, 3.2%; branch 1 at q = (1/5, 1/5, 1/5), ×8, 36 cm⁻¹, 1.7 km/s, 21 ps, 1.7%; branch 2 at q = (1/5, 1/5, 1/5), ×8, 36 cm⁻¹, 1.7 km/s, 21 ps, 1.7%. The modes nearest Γ also stand for the longer waves that the mesh misses, so their shares, and those of the lowest frequencies, depend on the mesh.", "It would be 12% higher without four-phonon scattering, the same with one isotope of each element, and the same by relaxation times, which treat every collision as resisting the flow. Tunnelling between modes gives 25% of it, or 0.62 W/(m K), which is left out of the shares of the heat above. Our own correction for the longest sound waves, which phono3py's mesh samples poorly, gives 15% of the conductivity. In grains of 100 nm, whose walls scatter every phonon, it is 1.85 W/(m K), or 75% as much. That includes 0.62 W/(m K) of tunnelling, which was calculated again with the walls' scattering added to the modes' widths. Of the heat in those grains, tunnelling aside, half is carried below 78 cm⁻¹ and nine tenths below 412, and the lowest three branches carry 31%. Tunnelling isn't calculated again for the mean values without four-phonon scattering and with one isotope of each element, but is held at 0.62 W/(m K).", "By the fitted force constants, the lowest optical mode at Γ is 39 cm⁻¹, with 88% of its kinetic energy on I and 11% on Na; and the lowest mode of the waves that double the cell, at M, is 29 cm⁻¹, with 74% of its kinetic energy on I and 14% on Na. Under 40 cm⁻¹ the fit can be off by tens of cm⁻¹, and can hide a weak instability. A mode can be low because its atoms are heavy, so these shares needn't show which atom is held most loosely.", "A separate calculation of its harmonic spectrum, by frozen waves, found no imaginary mode at its own wavevectors.", "The remaining notes are on the crystal's structure and ground state.", "The ground state's band edges weren't searched for again with spin–orbit coupling, so its gap with that may be too wide."]}, "run_times": {"this_property": ["Drawing of randomly displaced supercells: 4 s on 4 vCPUs (Intel Xeon).", "r²SCAN single point, 36 runs: from 11 s (138 atoms, 1 k-point) to 57 s (230 atoms, 4 k-points) on 16 vCPUs (AMD EPYC), summing to 15 min.", "r²SCAN DFPT permittivity and Born charges with their ground state (46 atoms, 3×3×3 k-mesh, further k-points of its own for the field's response): 37 s on 16 vCPUs (AMD EPYC).", "phono3py and FourPhonon, phonon Boltzmann transport with three-phonon scattering and randomly sampled four-phonon processes, after a fit of force constants to given forces (46 atoms, 125 three-phonon q-points): 3.5 min on 16 vCPUs (Intel Xeon).", "Together these used 5.2 vCPU-hours."]}}